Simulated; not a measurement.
{"formula": "ScPt2Al", "space_group": "Fm-3m", "property": "Bader charges", "method": {"name": "r²SCAN, with Bader's analysis of the density", "program": "our DFT code", "known_error": "In our tests on over 100 crystals, our DFT code's and VASP's mean charges of an element differed by 0.01 e in the median, and by about 0.3 e at most, in perchlorates, where our DFT code's match a calculation with all the electrons."}, "notes": ["A Bader charge is not an oxidation state: in a salt it's usually smaller, and in an alloy it also counts how the atoms share the space.", "Our own script averages the atoms' charges, and gives any maximum of the density on a bond between two like atoms of a non-metal or metalloid to those atoms.", "Electrons between the atoms, as in an electride, count as an atom's unless the density has a maximum there.", "The values leave out spin–orbit coupling."], "structure": {"cell": {"a": 6.351}, "sites": [["Sc", "4a", 0, 0, 0], ["Pt", "8c", 0.25, 0.25, 0.25], ["Al", "4b", 0.5, 0.5, 0.5]], "relaxed_in": "r²SCAN", "starting_structure": "a calculated one from the Materials Cloud three-dimensional crystals database, as copied in the data set Massive Atomic Diversity"}, "values": {"mean_charges_e": {"Sc": 1.68, "Pt": -1.76, "Al": 1.85}, "mean_basin_volumes_Å3": {"Sc": 9.3, "Pt": 23.9, "Al": 6.9}}, "ground_state": {"method": "r²SCAN", "program": "our DFT code", "energy_above_hull_meV_per_atom": 80, "magnetic_order": "none"}, "notes_on_the_results": {"notes": ["The remaining notes are on the crystal's structure and ground state.", "Another structure of this formula, one from OQMD in space group P6_3/mmc, lies 65 meV per atom below the crystal."]}, "run_times": {"this_property": ["Our DFT code, r²SCAN single point with Bader charges (4 atoms, 15×15×15 k-mesh): 9 s on 4 vCPUs (AMD EPYC)."]}}